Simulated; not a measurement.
{"formula": "Pb3V2O8", "space_group": "C2", "property": "spin–orbit splittings at the band edges", "method": {"name": "r²SCAN with spin–orbit coupling", "program": "dft", "known_error": "In our tests on 11 semiconductors with no atom heavier than tellurium, r²SCAN's split-off energies were typically 5% under the measured ones (in Carrier and Wei, arXiv:cond-mat/0403409), while its gaps are usually too narrow, and its spin splittings have had only one test against measurement (Sakano et al., arXiv:1205.3005)."}, "notes": ["The bands, and so the gap, were made self-consistent with spin–orbit coupling, with no atom moved.", "Coordinates of k are in the reciprocal axes of the conventional cell.", "The remaining notes are on the crystal's structure and ground state.", "In our tests on thirteen oxides of pentavalent V, the gap in r²SCAN was from 13% narrower than the measured one to 30% wider, and more often wider.", "With spin–orbit coupling a gap in r²SCAN is usually too narrow, so it needn't be nearer the real one than the gap without."], "values": {"r²SCAN_gap_without_the_coupling_eV": 3.17, "r²SCAN_gap_with_the_coupling_eV": 3.02, "valence_top_at": "zone-boundary point k = (0, 0, 0.5)", "conduction_bottom_at": "near k = (0.21, 0, 0.29)", "valence_spin_splitting_meV": 0, "valence_spin_splitting_coefficient_α_eV_Å": 0.1, "conduction_spin_splitting_meV": 100, "conduction_spin_splitting_coefficient_α_eV_Å": 0.44}, "structure": {"cell": {"a": 9.405, "b": 6.298, "c": 7.483, "beta": 116.19}, "sites": [["Pb", "2a", 0, 0, 0], ["Pb", "4c", 0.2244, 0.946, 0.6187], ["V", "4c", 0.0937, 0.5054, 0.7982], ["O", "4c", 0.026, 0.2868, 0.2933], ["O", "4c", 0.0381, 0.7097, 0.2335], ["O", "4c", 0.2045, 0.5603, 0.6733], ["O", "4c", 0.2249, 0.4579, 0.0392]], "relaxed_in": "r²SCAN", "starting_structure": "a calculated one from the Materials Project"}, "ground_state": {"method": "r²SCAN", "program": "dft", "energy_above_hull_meV_per_atom": 0, "magnetic_order": "none"}, "notes_on_the_results": {"notes": ["Without the coupling, the conduction edge at the zone-boundary point k = (0, 0, 0.5) has three levels within 484 meV. With it, the second pair of levels there lies 370 meV higher than the first, and the third 561 meV higher. The closest fit to one threefold level has a split-off energy of 255 meV. That doesn't count as a value, since levels so far apart may be unrelated, and fit by chance.", "Without the coupling, the valence edge isn't a threefold level that lies clear of the other bands, so it gets no split-off energy.", "Spins at the valence edge: the band's two branches lie within 1 meV of each other. Near the zone-boundary point k = (0, 0, 0.5) they part by 2αk, with a linear coefficient α of 0.10 eV Å along [3 0 2], under 0.05 roughly along [0 0 1], and next to nothing at right angles to both. The spins circle round the point at right angles to k, in Rashba's pattern. Their component along any one axis makes up at most 79% of their squared length, with each direction of k weighted by its splitting squared. Rashba's pattern makes up 86% of the spins' squared length, with the same weights.", "Spins at the conduction edge: the band's two branches lie 105 meV apart. The edge lies 0.188 Å⁻¹ from the zone-boundary point k = (0, 0, 0.5), where time reversal makes them meet, and 36 meV lower than the band there. Near that point they part by 2αk, with a linear coefficient α of 0.44 eV Å roughly along [1 0 0] and next to nothing across it. The edge's offset is partly in a direction with less splitting, and parts the levels only as 0.147 Å⁻¹ would at the largest α. The spins keep mostly to one axis, roughly along [1 0 3]. Their component along it makes up 99% of their squared length, with each direction of k weighted by its splitting squared. Rashba's pattern makes up 52% of the spins' squared length, with the same weights."]}, "run_times": {"this_property": ["r²SCAN+SOC single point with band energies (13 atoms, 48 k-points, with a search for the band edges over many further k-points): 36 s on 16 vCPUs (AMD EPYC)."]}}